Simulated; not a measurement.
{"series": "Loss of a proton from Ce(IV) with 1 × sulfate, at a net charge of q", "what_changes": "the net charge q, by protons", "about": "These values are gathered from the members' own records, and the series may have further members that aren't given here. A pair of members is compared in the methods that have both. The methods disagree on it if two put it in opposite orders, each by more than any stated margin, and it's otherwise too close to tell if one is within that margin. Signs are counted likewise. A percentage is null where the mean size is within the margin. Agreement between methods doesn't show that they're right.", "quantities": [{"quantity": "pKa, with 12 outer waters", "methods_and_checks": ["Single points in def2-TZVPD and SMD water, with any CCSD(T) in a local approximation (DLPNO) and near its basis limit, on B3LYP-D4's structures and vibrations of the lowest forms that a learned potential proposed, at 25 °C. Any CCSD(T) has ωB97M-V's outer waters. All methods share their arrangements, which scatter by about 6 kJ/mol a solute, so small differences between members may be chance. Against 183 pKa values of complexes and oxoacids that were measured, or follow from measured constants, ωB97M-V's values with 12 outer waters were 1.6 powers of ten off on average (26% of their mean size), with a mean error of −0.3. The other methods' average misses were: PBE0-D3(BJ) 2.2, r²SCAN-D4 2.6, CCSD(T) 2.1 (on 81). Between like-charged cases that differ only in the ion or the ligand, the 1548 changes were off by 55% of their measured mean size, and 90% of the 1221 of a power of ten or more had the right sign. Within one oxidation state, the 563 changes were off by 80% of their measured mean size, and 85% of the 362 of a power of ten or more had the right sign. The check of ωB97M-V, whose marks were 2 powers of ten, 50% and 85%, was missed. "], "members": [{"member": "q = +3", "note": "[Ce(HSO₄)(H₂O)₇]³⁺ ⇌ [Ce(SO₄)(H₂O)₇]²⁺ + H⁺.", "ωB97M-V": -7.2, "PBE0-D3(BJ)": -6.9, "r²SCAN-D4": -8.6}, {"member": "q = +2", "note": "[Ce(SO₄)(H₂O)₇]²⁺ + H₂O ⇌ [Ce(SO₄)(OH)(H₂O)₇]⁺ + H⁺.", "ωB97M-V": -0.7, "PBE0-D3(BJ)": 0.3, "r²SCAN-D4": -0.7}], "agreement": {"margin": 0.5, "all methods": {"on_each_member's_sign": {"agree": 1, "disagree": 0, "too_close_to_tell": 1}, "on_each_pair's_order": {"agree": 1, "disagree": 0}}, "PBE0-D3(BJ) against ωB97M-V": {"on_each_member's_sign": {"agree": 1, "disagree": 0, "too_close_to_tell": 1}, "on_each_pair's_order": {"agree": 1, "disagree": 0}, "mean_difference": 0.65, "mean_absolute_difference_as_percent_of_the_mean_size": 16.5, "mean_absolute_difference_in_changes_between_members_as_percent_of_their_mean_size": 10.8}, "r²SCAN-D4 against ωB97M-V": {"on_each_member's_sign": {"agree": 2, "disagree": 0}, "on_each_pair's_order": {"agree": 1, "disagree": 0}, "mean_difference": -0.7, "mean_absolute_difference_as_percent_of_the_mean_size": 17.7, "mean_absolute_difference_in_changes_between_members_as_percent_of_their_mean_size": 21.5}}}, {"quantity": "pKa, with no outer waters", "methods_and_checks": ["Single points in def2-TZVPD and SMD water, with any CCSD(T) in a local approximation (DLPNO) and near its basis limit, on B3LYP-D4's structures and vibrations of the lowest forms that a learned potential proposed, at 25 °C. Each species' form was chosen by ωB97M-V, allowing for outer waters, and so needn't be its lowest without them, or in another method. Against 184 pKa values of complexes and oxoacids that were measured, or follow from measured constants, ωB97M-V's values with no outer waters were 3.7 powers of ten off on average (61% of their mean size), with a mean error of −1.6. The other methods' average misses were: PBE0-D3(BJ) 3.7, r²SCAN-D4 3.6, LC-ωPBE-D3(BJ) 3.8, CCSD(T) 4.3 (on 98). Between like-charged cases that differ only in the ion or the ligand, the 1583 changes were off by 91% of their measured mean size, and 87% of the 1256 of a power of ten or more had the right sign. Within one oxidation state, the 564 changes were off by 118% of their measured mean size, and 85% of the 363 of a power of ten or more had the right sign. The check of ωB97M-V, whose marks were 2 powers of ten, 50% and 85%, was missed. "], "members": [{"member": "q = +3", "note": "[Ce(HSO₄)(H₂O)₈]³⁺ ⇌ [Ce(SO₄)(H₂O)₇]²⁺ + H₂O + H⁺.", "ωB97M-V": -15.0, "PBE0-D3(BJ)": -12.4, "r²SCAN-D4": -13.7, "LC-ωPBE-D3(BJ)": -13.2}, {"member": "q = +2", "note": "[Ce(SO₄)(H₂O)₇]²⁺ + H₂O ⇌ [Ce(SO₄)(OH)(H₂O)₇]⁺ + H⁺.", "ωB97M-V": -3.2, "PBE0-D3(BJ)": -1.3, "r²SCAN-D4": -1.9, "LC-ωPBE-D3(BJ)": -1.3}], "agreement": {"margin": 0.5, "all methods": {"on_each_member's_sign": {"agree": 2, "disagree": 0}, "on_each_pair's_order": {"agree": 1, "disagree": 0}}, "PBE0-D3(BJ) against ωB97M-V": {"on_each_member's_sign": {"agree": 2, "disagree": 0}, "on_each_pair's_order": {"agree": 1, "disagree": 0}, "mean_difference": 2.25, "mean_absolute_difference_as_percent_of_the_mean_size": 24.7, "mean_absolute_difference_in_changes_between_members_as_percent_of_their_mean_size": 5.9}, "r²SCAN-D4 against ωB97M-V": {"on_each_member's_sign": {"agree": 2, "disagree": 0}, "on_each_pair's_order": {"agree": 1, "disagree": 0}, "mean_difference": 1.3, "mean_absolute_difference_as_percent_of_the_mean_size": 14.3, "mean_absolute_difference_in_changes_between_members_as_percent_of_their_mean_size": 0.0}, "LC-ωPBE-D3(BJ) against ωB97M-V": {"on_each_member's_sign": {"agree": 2, "disagree": 0}, "on_each_pair's_order": {"agree": 1, "disagree": 0}, "mean_difference": 1.85, "mean_absolute_difference_as_percent_of_the_mean_size": 20.3, "mean_absolute_difference_in_changes_between_members_as_percent_of_their_mean_size": 0.8}}}]}